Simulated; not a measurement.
{"formula": "PbCd2Ni2O6", "space_group": "C2/m", "property": "relaxed structure and formation energy", "method": {"name": "r²SCAN+U (U = 2.4 eV on Ni)", "program": "dft", "known_error": "On oxides and halides with a U in our tests, it missed measured formation enthalpies by 0.03 eV per atom and volumes by 1% on average. Its competing phases and elements may have used any of our builds. Put on one zero, their energies agreed within 0.13 meV per atom in nine of ten, but about one magnetic run in fifty ended in another state."}, "notes": ["A learned potential took the relaxation's first steps, and DFT finished it. No distortion of lower symmetry was looked for, except any that an order of spins or orbitals brings, so the crystal may be unstable against one.", "The values with spin–orbit coupling rest on a further run, with no atom moved and the spins started along c. All the others leave it out. In our tests on four compounds of Pb, formation energies lay 0.12 eV per atom below measured enthalpies on average without the coupling, and 0.03 below with it.", "The hull is built from a list of measured and predicted phases of these elements, in the same method. Most of those were relaxed by a learned potential and then loosely by DFT, which in a few left the potential's cell as it was.", "The energies of the metals with a U, and of O₂, F₂ and Cl₂, each have a shift that is fitted to measured formation enthalpies.", "A label such as O1 counts that element's sites, in the structure's order.", "The formation energy is relative to fcc Pb, hcp Cd, Ni's fitted energy and O₂'s fitted energy.", "Our list of phases has no other structure of this formula, so none was compared.", "Its gap is called direct or indirect in the zone of the magnetic cell, which is twice as large as the crystal's primitive cell and folds its bands.", "In our tests on oxides of divalent Mn or Ni, the gap in r²SCAN with a U was mostly too narrow, by up to 1.8 eV.", "r²SCAN+U can choose the wrong magnetic order, or give one to a crystal that really has none."], "values": {"formation_energy_eV_per_atom": -1.175, "energy_above_hull_meV_per_atom": 76, "band_gap_eV": 0.73, "gap_is_direct": true, "least_direct_gap_eV": 0.73, "density_g_per_cm3": 7.82, "volume_Å3_per_atom": 12.45, "magnetic_order": "antiferromagnetic", "kind_of_order_is_decided_in_this_method": true, "net_moment_μB_per_formula_unit": 0.0, "formation_energy_with_spin_orbit_eV_per_atom": -1.151, "band_gap_with_spin_orbit_eV": 0.74, "dimensions_of_bonding": 3, "is_polar": false, "nearest_neighbours_Å": {"Ni–O": 2.06, "Pb–O": 2.14, "Cd–O": 2.27}, "neighbours": {"Pb": "6 O (2 at 2.14 and 4 at 2.21 Å) [PbO₆ octahedron, angles 81 to 99°]", "Cd": "6 O (2 at 2.27, 2 at 2.36 and 2 at 2.39 Å) and 2 Cd at 3.08 Å [CdO₆ octahedron, angles 81 to 104°]", "Ni": "6 O (2 at 2.06, 2 at 2.14 and 2 at 2.19 Å) [NiO₆ octahedron, angles 84 to 97°]", "O1": "2 Ni at 2.14 Å, 1 Pb at 2.14 Å and 2 Cd at 2.39 Å", "O2": "2 Ni at 2.06 and 2.19 Å, 1 Pb at 2.21 Å and 2 Cd at 2.27 and 2.36 Å"}, "shortest_distances_of_other_pairs_Å": {"Ni–Ni": 3.1, "Pb–Ni": 3.12, "Cd–Ni": 3.21, "Pb–Cd": 3.27}, "lowest_mixture_of_other_formulas": [{"formula": "PbCd2O4", "space_group": "Pbam", "share_of_atoms": 0.636, "formation_energy_eV_per_atom": -1.26, "structure_is_from": "the Materials Project"}, {"formula": "NiO", "space_group": "Fm-3m", "share_of_atoms": 0.364, "formation_energy_eV_per_atom": -1.234, "structure_is_from": "the Materials Project"}], "energy_above_that_mixture_meV_per_atom": 76}, "structure": {"cell": {"a": 5.425, "b": 9.43, "c": 5.678, "beta": 109.4}, "sites": [["Pb", "2a", 0, 0, 0], ["Cd", "4h", 0, 0.1726, 0.5], ["Ni", "4g", 0, 0.3356, 0], ["O", "4i", 0.2571, 0, 0.7839], ["O", "8j", 0.2315, 0.1786, 0.2135]], "relaxed_in": "r²SCAN+U (U = 2.4 eV on Ni)", "before_relaxation": {"source": "a calculated one from the Alexandria database", "space_group": "C2/m", "cell": {"a": 5.503, "b": 9.536, "c": 5.754, "beta": 109.15}, "sites": [["Pb", "2a", 0, 0, 0], ["Cd", "4h", 0, 0.1727, 0.5], ["Ni", "4g", 0, 0.3354, 0], ["O", "4i", 0.2593, 0, 0.7862], ["O", "8j", 0.2292, 0.1794, 0.2129]]}}, "notes_on_the_results": {"notes": ["Through its 6 O, Pb shares edges with 4 Cd and 6 Ni, and corners with 4 Cd. Through its 6 O, Cd shares edges with 2 Pb, 3 Cd and 4 Ni, and corners with 2 Pb and 4 Ni. Through its 6 O, Ni shares edges with 3 Pb, 4 Cd and 3 Ni, and corners with 4 Cd.", "Occupations of the d shells' natural orbitals, out of 1 for each spin, with U = 2.4 eV on Ni: Ni, majority 1.00 × 3, 0.99 × 2 and minority 1.00 × 2, 0.99, 0.16, 0.14.", "Spin–orbit coupling changes the gap by at most a third, and on average narrows the direct gaps by under a third of the least one, so the bands are taken not to be inverted by it."]}, "run_times": {"relaxation_and_ground_state": ["The learned potential PET-OMat, first guess at the structure, which DFT may not use (11 atoms): 11 s on 4 vCPUs (AMD EPYC).", "r²SCAN+U single point, 7 runs (11 atoms): from 6 s (135 k-points, light settings) to 13 s (135 k-points, spin-polarised, light settings) on 4 vCPUs (AMD EPYC), summing to 69 s.", "r²SCAN+U single point, 13 runs (spin-polarised): from 5 s (22 atoms, 80 k-points, light settings) to 41 s (22 atoms, 90 k-points, light settings) on 16 vCPUs, summing to 2.8 min.", "r²SCAN+U relaxation (11 atoms, 135 k-points, spin-polarised, 6 steps): 7 s on 16 vCPUs (AMD EPYC).", "r²SCAN+U single point with band energies, 3 runs (22 atoms, spin-polarised): from 6 s (48 k-points, bands at 15 k-points) to 72 s (144 k-points, bands at 175 k-points) on 16 vCPUs, summing to 93 s.", "r²SCAN+U+SOC single point with band energies, 2 runs (22 atoms, 48 k-points): 28 s (bands at 15 k-points) and 29 s (with a search for the band edges over many further k-points) on 16 vCPUs (AMD EPYC).", "Together these used 91 vCPU-minutes."]}}